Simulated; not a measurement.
{"formula": "AgAlGe2O6", "space_group": "C2/c", "property": "point defect", "of": {"defect": "Ag vacancy"}, "method": {"name": "DD-RSH-CAM supercell at one k-point, with the atoms held where r²SCAN left them after a search in PBEsol, and corrected for its size", "program": "VASP 6.6.1, with our DFT code for the band gap and the permittivities, and pydefect 0.10.1 for the correction"}, "notes": ["Charges from +1 to −1 were calculated, in a supercell of 80 atoms whose images lie 10.2 Å apart. There, at one mean-value k-point, away from Γ, VASP relaxed six defect structures with PBEsol, and then, with r²SCAN, the best at each charge that the defect held. A relaxation stops, often at its first step in the second functional, once it is predicted to gain under 4 meV more in the first or 8 meV in the second, and that gain is counted. One that runs out of steps may have up to 50 meV left. The size correction (after Kumagai and Oba) uses a static permittivity of 6.1 to 8.9 by axis.", "In our tests on nine oxides of Zn, Cd or main-group metals, DD-RSH-CAM's gap was always wider than the measured one, by 0.7 eV on average. So this gap may be too wide, and levels may lie nearer one edge or both than is given.", "The remaining notes are on the crystal's structure and ground state.", "r²SCAN puts Cu's and Ag's filled d levels too high, so such a compound's gap is typically 0.8 to 1.5 eV too narrow, and can close."], "caution": "Some of these results are doubtful; see the notes after them.", "structure": {"cell": {"a": 9.997, "b": 10.932, "c": 5.432, "beta": 112.04}, "sites": [["Ag", "4e", 0, 0.0978, 0.25], ["Al", "4e", 0, 0.7855, 0.25], ["Ge", "8f", 0.1907, 0.417, 0.1875], ["O", "8f", 0.0928, 0.2894, 0.045], ["O", "8f", 0.1233, 0.1125, 0.6932], ["O", "8f", 0.1537, 0.4577, 0.4688]], "relaxed_in": "r²SCAN", "starting_structure": "a calculated one from the Alexandria database"}, "values": {"host_band_gap_eV": 5.53, "stable_charges": [0, -1], "further_charges_may_be_stable": true, "transition_levels": [{"charges": "0/-1", "above_valence_band_eV": 1.66, "below_conduction_band_eV": 3.86}]}, "ground_state": {"method": "r²SCAN", "program": "our DFT code", "energy_above_hull_meV_per_atom": 75, "magnetic_order": "none"}, "notes_on_the_results": {"notes": ["VASP then ran DD-RSH-CAM on three of the defect's structures and on the perfect cell, with the atoms held. Those are the states that were stable in r²SCAN or might become so, and the hybrid hasn't tested any other charge. The valence-band top is the perfect cell's highest level, moved by r²SCAN's step from its k-point to the true top, and the gap of 5.5 eV is DD-RSH-CAM's by our DFT code. DD-RSH-CAM's share of exact exchange falls from 100% at short range to 32% at long range, which is the inverse of the crystal's electronic permittivity, and is half way between at 0.4 Å.", "As the Fermi level rises through the gap, the defect's charge goes from 0 to −1. (0/−1) lies 1.66 eV above the valence-band top and 3.86 eV below the conduction-band bottom. No positive state was found to be stable in the gap (but no starting structure put a second hole into the first one's distortion).", "Counting from the valence-band top, the study from r²SCAN's energies, in HSE06's gap of 3.2 eV, has (0/−1) at 1.37 eV. That puts (0/−1) 1.87 eV below HSE06's conduction-band bottom. That study's energy at a charge of 0 isn't plain r²SCAN's, whose self-interaction tends to spread a carrier. The trapped hole's energy is taken from its orbital, as calculated in the same structure without that carrier.", "At a charge of −1, its 6 nearest O (at first 2.26 to 2.69 Å away) move by under 0.05 Å on average. At a charge of 0, with one unpaired electron and 63% of the atoms' spin on one Ag, its 6 nearest O (at first 2.26 to 2.69 Å away) move by under 0.05 Å on average.", "At a charge of 0, DD-RSH-CAM leaves a force of 0.9 eV/Å, net of any in the perfect cell, on an atom, so that state might gain up to some tenths of an eV by relaxing. With self-interaction taken out, the study in r²SCAN traps a hole 1.37 eV from the valence-band top, at a charge of 0. Methods can differ by half an eV or more on such a carrier, even on one structure."], "on_the_method": {"known_error": "This sort of defect wasn't checked systematically, but donors' levels deeper than 0.1 eV were 0.4 eV from measured ones on average, and anion vacancies' 0.2 eV."}}, "run_times": {"this_property": ["Our DFT code, r²SCAN DFPT permittivity and Born charges with their ground state (20 atoms, 60 k-points, further k-points of its own for the field's response): 46 s on 16 vCPUs (AMD EPYC).", "Our DFT code, RPA@r²SCAN dielectric matrix at one q-point with its ground state (20 atoms, 2 k-points, 1,148 empty bands, 150 eV screening cutoff): 24 s on 16 vCPUs (AMD EPYC).", "Our DFT code, DD-RSH-CAM single point (20 atoms, 36 k-points): 79 s on 16 vCPUs (AMD EPYC).", "Our DFT code, DD-RSH-CAM's screened stand-in single point with band energies (20 atoms, 36 k-points, bands at 1 k-point): 97 s on 16 vCPUs (AMD EPYC).", "Our DFT code, r²SCAN single point (20 atoms, 36 k-points): 11 s on 4 vCPUs (AMD EPYC).", "Our DFT code, HSE06 single point with band energies (20 atoms, 36 k-points, bands at 1 k-point): 84 s on 16 vCPUs (AMD EPYC).", "Our DFT code, r²SCAN single point with band energies (20 atoms, 75 k-points, bands at 4 k-points): 15 s on 4 vCPUs (AMD EPYC).", "Our DFT code, r²SCAN DFPT Γ-point phonons, permittivity and Born charges with their ground state (20 atoms, 60 k-points, further k-points of its own for the field's response): 91 s on 16 vCPUs (AMD EPYC).", "pydefect, finite-size charge corrections, 12 runs: 2 to 3 s each on 4 vCPUs (AMD EPYC), summing to 29 s.", "Its runs, timed or not, include those on the perfect crystal, and the semilocal search for the defect's structures."]}}